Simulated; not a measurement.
{"formula": "Mg6ZnCrO8", "space_group": "P4/mmm", "property": "magnetic ground state among collinear orders", "method": {"name": "r²SCAN+U (U = 1 eV on Cr)", "program": "dft", "known_error": "On oxides and halides with a U in our tests, it told rightly whether a magnet has a net moment or is an antiferromagnet in 158 of 184, missed measured ordered moments by 0.3 μB on average, and gave an order to 10 of 11 that really have none. Its competing phases and elements may have used any of our builds. Put on one zero, their energies agreed within 0.13 meV per atom in nine of ten, but about one magnetic run in fifty ended in another state."}, "notes": ["The moments are spins alone, and a site's is that within a sphere whose radius is about 0.4 of its atom's shortest bond."], "caution": "Some of these results are doubtful; see the notes after them.", "values": {"magnetic_order": "antiferromagnetic", "kind_of_order_is_decided_in_this_method": false, "net_moment_μB_per_formula_unit": 0.0, "site_moments_μB": {"Cr": [3.2, -3.2]}, "list_of_orders": [{"order": "the ground state's order (spins opposed in none of the Cr–Cr pairs at 4.26 Å and all at 8.42 Å)", "energy_meV_per_magnetic_atom": -2.7}, {"order": "parallel spins", "energy_meV_per_magnetic_atom": 0}, {"order": "spins opposed in 1/4 of the Cr–Cr pairs at 4.26 Å and none at 8.42 Å", "energy_meV_per_magnetic_atom": 31}, {"order": "spins opposed in half of the Cr–Cr pairs at 4.26 Å and all at 8.42 Å", "energy_meV_per_magnetic_atom": 126}, {"order": "spins opposed in all of the Cr–Cr pairs at 4.26 Å and none at 8.42 Å", "energy_meV_per_magnetic_atom": 161}]}, "structure": {"cell": {"a": 4.256, "c": 8.423}, "sites": [["Mg", "1a", 0, 0, 0], ["Mg", "1b", 0, 0, 0.5], ["Mg", "4i", 0, 0.5, 0.2493], ["Zn", "1c", 0.5, 0.5, 0], ["Cr", "1d", 0.5, 0.5, 0.5], ["O", "2e", 0, 0.5, 0.5], ["O", "2f", 0, 0.5, 0], ["O", "2g", 0, 0, 0.2499], ["O", "2h", 0.5, 0.5, 0.2503]], "relaxed_in": "r²SCAN+U (U = 1 eV on Cr)", "starting_structure": "a calculated one from the Materials Project"}, "ground_state": {"method": "r²SCAN+U", "program": "dft", "energy_above_hull_meV_per_atom": 108}, "notes_on_the_results": {"notes": ["By their coarse meshes of k-points, the list's energies can be several meV off.", "The magnetic order is undecided, since the lowest states are too close to rank with confidence. One of them has a net moment of 4.0 μB per formula unit, and the values are for another. Spins are parallel out to 6.02 Å, and opposed in all of the Cr–Cr pairs at 8.42 Å and in none at 8.51 Å. The spins form alternating (001) layers, 8.4 Å apart. The pairs that O bridges at over 140° are Cr–O–Cr at 4.26 Å (180°), all parallel.", "This is the lowest state found from seven collinear starts. The list's distances and energies, per Cr, are from rougher runs with fewer k-points, on the structure relaxed from parallel spins. With the full k-points, and relaxed only where that promised a gain, this state lies 1.5 meV per Cr below parallel spins. Relaxing this order promised next to no gain, so its structure is the one to which the parallel start relaxed. The list leaves out further states, from +128 up.", "The Cr ions lie on a symmetry axis and, by a rough count from the net moment, may have their d level partly filled, and no run started from a Jahn–Teller distortion that alternates from ion to ion. So r²SCAN+U could have missed a gap that needs such a distortion, or an order of the orbitals or charges.", "The electrons with a U may settle in several states, and this is the lowest that a search found in this cell.", "The ground state's Fermi level lies about 1.4 eV above a gap of about 0.6 eV, with 2 electrons between them for every 32 atoms.", "The crystal comes out as a metal with its U, which suits insulators: a U favours moments, and an order of charges or orbitals that would open a gap can be missed."]}}